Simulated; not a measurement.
{"material": "P2₁/c Co₂Al₉(101) on P6₃/mmc PtSb(10-10)", "family": "joints between two conductors", "design": {"substrate": "PtSb", "film": "Co2Al9", "fit": 1}, "method": "One abrupt interface between two stoichiometric slabs in vacuum, at 0 K, with the film strained to the substrate. Indices are on the axes of each space group's standard setting. Each crystal was relaxed beforehand in r²SCAN+rVV10 in VASP. The learned potential PET-MAD ranked its faces and endings, and with D3 chose the arrangement, and but for magnetic metals and some other magnets set the film's thinning and inner displacements and each slab's far face, which DFT holds as they are. r²SCAN+rVV10 in our DFT code (PAW, 480 eV, dipole correction) relaxed up to 6 Å on each side of the interface, and the same atoms of each slab alone, for up to three pairs of endings. The values are those of the pair with the highest work of separation less the cost of its two cuts, which is the potential's less what the bare slabs gain in DFT.", "check_against_measurements": {"summary": "The works were compared with published values for 30 pairs. The 6 pairs of solid elements, whose values rest on estimated surface energies, were 0.27 J/m² off (root mean square), but the 24 of a metal on a carbide, nitride or boride, mostly measured as liquid drops and then raised by 28% (the median by which the solid metals' calculated surface energies exceed their liquids' measured surface tensions), were 1.3 J/m² too high on average, and their differences hardly beat predicting none (1.15 against 1.26 J/m²). The work functions of 41 faces, nearly all of elements, were 0.31 eV off, and 0.11 eV too low on average. Works between other compounds, and the distance, are unchecked. About a fifth of the library was added after this comparison: most of its magnets, ordered alloys and semimetals, every crystal of over 24 atoms, and those with Pr, Nd or a noble gas.", "properties": {"work of separation": {"bar": "missed, with an error in a change of 1.18 J/m², against a bar of 0.45 and 1.44 for predicting no change", "least_change_taken_as_resolved": "1.45 J/m²"}, "contact potential": {"bar": "missed, with an error in a change of 0.41 eV, against a bar of 0.30 and 0.82 for predicting no change", "least_change_taken_as_resolved": "0.45 eV"}}}, "warnings": ["Nothing tests how far the two crystals would react in time, or whether this interface could be grown. Other faces, endings or oxygen contents can give very different values."], "caution": "Some of these results are doubtful; see the notes after them.", "substrate": {"formula": "PtSb", "space_group": "P6_3/mmc", "lattice_lengths_A": [4.16, 4.16, 5.52], "face": "(10-10)", "cells_in_the_ending": 1, "outer_planes_before_relaxing": "Sb, Pt₂ at 1.2 Å, Sb at 2.4 Å", "on_the_relaxed_bare_face": "each element's outermost atom lies at a depth of 0.0 Å for Sb and 1.2 Å for Pt", "bare_work_function_eV": 4.65}, "film": {"formula": "Co2Al9", "space_group": "P2_1/c", "lattice_lengths_A": [6.127, 6.216, 8.448], "face": "(101)", "cells_in_the_ending": 1, "outer_planes_before_relaxing": "Al, CoAl at 0.5 Å, Al₂ at 0.8 Å, Al₂ at 1.2 Å", "on_the_relaxed_bare_face": "each element's outermost atom lies at a depth of 0.0 Å for Al and 0.8 Å for Co", "note": "The lattice lengths are the unstrained crystal's, and the bare levels the strained film's.", "bare_work_function_eV": 4.22}, "fit": "2 cells of Co₂Al₉(101) on 6 of PtSb(10-10), with [10-1] along [0001], in 137.8 Å² and 206 atoms; the film is strained by +1.5% and +0.4% in the plane and −0.6% along its normal", "values": {"work_of_separation_J_per_m2": 2.04, "shortest_distance_across_A": 2.39, "contact_potential_eV": -0.43}, "standard_errors": {"work_of_separation_J_per_m2": 0.04, "shortest_distance_across_A": 0.01}, "definitions": {"work_of_separation_J_per_m2": "The energy to part the interface into two relaxed slabs, with the film still strained.", "shortest_distance_across_A": "The shortest distance between an atom of the substrate and one of the film.", "contact_potential_eV": "The film's work function less the substrate's, on the bare faces that join.", "standard_errors": "Rough allowances for tied endings, a field in a slab, charge in r²SCAN's bands or a semimetal's gap on the k-mesh. They aren't statistical, and leave out the method's own error."}, "search": ["the learned potential PET-MAD, with D3's dispersion, relaxed 30 placings of 3 pairs of endings, and has a work of separation of 2.27 J/m² for this one", "PtSb ends, before relaxing and in one cell of its face, in Sb, Pt₂ at 1.2 Å, Sb at 2.4 Å", "Co₂Al₉ ends, before relaxing and in one cell of its face, in Al, CoAl at 0.5 Å, Al₂ at 0.8 Å, Al₂ at 1.2 Å"], "other_endings": ["in the same DFT with Co₂Al₉ ending in Co, Al at 0.5 Å, CoAl at 1.0 Å, Al₂ at 1.3 Å, which ranks 0.05 J/m² behind: contact potential −0.42 eV and work of separation 2.12 J/m², with a bare work function of 4.23 eV for Co₂Al₉ and Co–Sb nearest across (its joined cell's furthest atom, of Pt, moved 2.77 Å; less sure, for a rearranged joined cell and the start of a reaction or of mixing)", "in the same DFT with Co₂Al₉ ending in CoAl, Al₂ at 0.4 Å, Al₂ at 0.7 Å, Al₂ at 1.1 Å, which ranks 0.16 J/m² behind: contact potential −0.42 eV and work of separation 1.88 J/m², with a bare work function of 4.23 eV for Co₂Al₉ and Al–Pt nearest across (its joined cell's furthest atom, of Pt, moved 1.60 Å; less sure, for a rearranged joined cell)", "another pair of endings ties with the first, in this ranking or in the potential's alone, so its values could have come first"], "bonding": "shortest distance across 2.39 Å (Co–Sb, the film's atom first); contacts within 1.17 times their covalent radii and 0.7 Å of both atoms' shortest: Co–Sb 2.2 per nm² at 2.39–2.98 Å, Al–Pt 13.1 per nm² at 2.44–2.90 Å, Al–Sb 4.4 per nm² at 2.64–3.02 Å, Co–Pt 0.7 per nm² at 3.06 Å", "structure": {"cell_A": [[0.0, 11.041, 0.0], [-12.48, 0.0, 0.0], [0.0, 0.0, 38.4]], "symbols": "Sb Pt Pt Sb Sb Pt Pt Sb Sb Pt Pt Sb Sb Pt Pt Sb Sb Pt Pt Sb Sb Pt Pt Sb Sb Pt Pt Sb Sb Pt Pt Sb Sb Pt Pt Sb Sb Pt Pt Sb Sb Pt Pt Sb Sb Pt Pt Sb Sb Pt Pt Sb Sb Pt Pt Sb Sb Pt Pt Sb Sb Pt Pt Sb Sb Pt Pt Sb Sb Pt Pt Sb Sb Pt Pt Sb Sb Pt Pt Sb Sb Pt Pt Sb Sb Pt Pt Sb Sb Pt Pt Sb Sb Pt Pt Sb Co Al Al Al Al Al Al Al Al Co Al Co Al Al Al Al Al Al Al Al Co Al Co Al Al Al Al Al Al Al Al Co Al Co Al Al Al Al Al Al Al Al Co Al Co Al Al Al Al Al Al Al Al Co Al Co Al Al Al Al Al Al Al Al Co Al Co Al Al Al Al Al Al Al Al Co Al Co Al Al Al Al Al Al Al Al Co Al Co Al Al Al Al Al Al Al Al Co Al Co Al Al Al Al Al Al Al Al Co Al", "substrate_atoms": 96, "positions_from_the_learned_potential_A": [[-8.32, 1.38, 6.53], [-6.25, 0.01, 7.74], [-6.24, 2.75, 7.74], [-4.16, 4.14, 8.79], [-6.24, 1.38, 10.07], [-4.16, 11.04, 11.23], [-4.16, 2.76, 11.23], [-6.24, 4.14, 12.42], [-8.32, 1.38, 13.62], [-6.28, 0.02, 14.86], [-6.2, 2.78, 14.8], [-4.17, 4.18, 15.99], [-6.25, 1.42, 17.23], [-8.36, 11.02, 20.18], [-8.38, 2.42, 18.51], [-6.37, 4.08, 19.51], [-8.32, 6.9, 6.53], [-6.25, 5.53, 7.74], [-6.24, 8.27, 7.74], [-4.16, 9.66, 8.79], [-6.24, 6.9, 10.07], [-4.16, 5.52, 11.23], [-4.16, 8.28, 11.23], [-6.24, 9.66, 12.42], [-8.32, 6.9, 13.62], [-6.22, 5.54, 14.82], [-6.3, 8.31, 14.81], [-4.17, 9.65, 16.02], [-6.24, 7.03, 17.2], [-8.24, 5.62, 18.3], [-8.25, 8.55, 18.61], [-5.99, 9.72, 19.69], [-4.16, 1.38, 6.53], [-2.09, 0.01, 7.74], [-2.08, 2.75, 7.74], [-0.0, 4.14, 8.79], [-2.08, 1.38, 10.07], [-0.0, 11.04, 11.23], [-0.0, 2.76, 11.23], [-2.08, 4.14, 12.42], [-4.16, 1.38, 13.62], [-2.08, 11.03, 14.78], [-2.13, 2.76, 14.79], [-12.48, 4.11, 15.88], [-2.07, 1.35, 17.17], [-4.15, 0.07, 18.4], [-4.16, 2.9, 18.33], [-2.0, 4.01, 19.36], [-4.16, 6.9, 6.53], [-2.09, 5.53, 7.74], [-2.08, 8.27, 7.74], [-0.0, 9.66, 8.79], [-2.08, 6.9, 10.07], [-0.0, 5.52, 11.23], [-0.0, 8.28, 11.23], [-2.08, 9.66, 12.42], [-4.16, 6.9, 13.62], [-2.1, 5.52, 14.77], [-2.09, 8.28, 14.82], [-0.0, 9.67, 15.94], [-2.2, 6.85, 17.17], [-4.81, 6.3, 20.59], [-4.17, 8.11, 18.43], [-2.12, 9.65, 19.46], [-12.48, 1.38, 6.53], [-10.41, 0.01, 7.74], [-10.4, 2.75, 7.74], [-8.32, 4.14, 8.79], [-10.4, 1.38, 10.07], [-8.32, 11.04, 11.23], [-8.32, 2.76, 11.23], [-10.4, 4.14, 12.42], [-12.48, 1.38, 13.62], [-10.38, 11.03, 14.81], [-10.39, 2.75, 14.81], [-8.3, 4.1, 16.02], [-10.36, 1.3, 17.2], [-12.42, 11.03, 18.47], [-12.45, 2.7, 18.28], [-10.33, 4.22, 19.23], [-12.48, 6.9, 6.53], [-10.41, 5.53, 7.74], [-10.4, 8.27, 7.74], [-8.32, 9.66, 8.79], [-10.4, 6.9, 10.07], [-8.32, 5.52, 11.23], [-8.32, 8.28, 11.23], [-10.4, 9.66, 12.42], [-12.48, 6.9, 13.62], [-10.39, 5.52, 14.79], [-10.35, 8.28, 14.81], [-8.32, 9.67, 16.11], [-10.34, 7.0, 17.22], [-0.06, 5.52, 18.19], [-0.1, 8.24, 18.27], [-10.61, 9.51, 19.71], [-11.44, 5.68, 31.87], [-12.12, 8.18, 31.8], [-1.22, 6.14, 31.6], [-11.11, 1.11, 31.36], [-9.85, 9.83, 31.22], [-0.06, 3.64, 31.3], [-8.61, 1.96, 30.9], [-9.9, 7.16, 30.94], [-9.54, 4.5, 30.91], [-7.96, 8.37, 30.6], [-7.23, 10.58, 30.47], [-0.29, 1.71, 29.8], [-11.7, 5.56, 29.57], [-10.67, 2.77, 29.18], [-12.34, 8.4, 29.11], [-8.02, 6.48, 28.93], [-11.15, 11.04, 28.88], [-9.02, 9.29, 28.62], [-7.57, 3.76, 28.73], [-8.46, 1.01, 28.33], [-9.72, 4.8, 28.28], [-10.41, 7.02, 27.75], [-11.13, 9.23, 27.27], [-12.37, 1.9, 27.27], [-0.8, 10.27, 26.92], [-11.72, 4.73, 26.93], [-9.7, 2.91, 26.66], [-0.34, 7.55, 26.57], [-8.58, 5.72, 26.3], [-10.19, 0.23, 26.26], [-9.21, 8.6, 25.94], [-8.04, 1.23, 25.92], [-7.3, 3.41, 25.42], [-0.31, 5.67, 25.0], [-11.57, 9.48, 24.8], [-10.64, 6.72, 24.66], [-12.23, 1.12, 24.42], [-8.07, 10.45, 24.27], [-11.11, 3.93, 24.36], [-9.14, 2.05, 23.92], [-7.5, 7.69, 24.0], [-8.56, 4.92, 23.67], [-9.66, 8.71, 23.52], [-10.28, 10.89, 22.41], [-11.13, 2.09, 22.54], [-12.4, 5.86, 22.63], [-0.73, 3.25, 22.36], [-11.6, 8.49, 22.16], [-9.54, 6.78, 22.02], [-12.01, 1.45, 20.48], [-8.12, 9.15, 21.78], [-10.47, 4.24, 21.85], [-9.09, 2.14, 21.07], [-8.22, 4.85, 21.22], [-7.3, 6.91, 20.29], [-5.2, 5.68, 31.87], [-5.88, 8.18, 31.8], [-7.46, 6.14, 31.6], [-4.87, 1.11, 31.36], [-3.61, 9.83, 31.22], [-6.3, 3.64, 31.3], [-2.37, 1.96, 30.9], [-3.66, 7.16, 30.94], [-3.3, 4.5, 30.91], [-1.72, 8.37, 30.6], [-0.99, 10.58, 30.47], [-6.53, 1.71, 29.8], [-5.46, 5.56, 29.57], [-4.43, 2.77, 29.18], [-6.1, 8.4, 29.11], [-1.78, 6.48, 28.93], [-4.91, 11.04, 28.88], [-2.78, 9.29, 28.62], [-1.33, 3.76, 28.73], [-2.22, 1.01, 28.33], [-3.48, 4.8, 28.28], [-4.17, 7.02, 27.75], [-4.89, 9.23, 27.27], [-6.13, 1.9, 27.27], [-7.04, 10.27, 26.92], [-5.48, 4.73, 26.93], [-3.46, 2.91, 26.66], [-6.58, 7.55, 26.57], [-2.34, 5.72, 26.3], [-3.95, 0.21, 26.27], [-2.99, 8.59, 25.97], [-1.79, 1.25, 25.92], [-1.06, 3.43, 25.4], [-6.56, 5.65, 24.93], [-5.36, 9.42, 24.84], [-4.41, 6.74, 24.61], [-5.95, 1.13, 24.59], [-1.87, 10.48, 24.43], [-4.88, 3.96, 24.27], [-2.92, 2.12, 23.95], [-1.3, 7.7, 24.09], [-2.33, 5.02, 23.69], [-3.4, 8.78, 23.52], [-4.14, 10.89, 22.85], [-4.9, 2.04, 22.59], [-6.27, 5.72, 22.5], [-6.96, 3.15, 22.41], [-5.36, 8.37, 22.09], [-2.94, 7.16, 21.87], [-6.8, 0.56, 22.0], [-1.57, 9.51, 22.05], [-3.96, 4.06, 21.64], [-4.38, 1.51, 20.43], [-1.86, 5.18, 21.41], [-0.58, 6.88, 20.31]], "relaxed_positions_A": [[-8.32, 1.38, 6.53], [-6.25, 0.01, 7.74], [-6.24, 2.75, 7.74], [-4.16, 4.14, 8.79], [-6.24, 1.38, 10.07], [-4.16, 11.04, 11.23], [-4.16, 2.76, 11.23], [-6.24, 4.14, 12.42], [-8.32, 1.38, 13.62], [-6.27, 0.01, 14.85], [-6.19, 2.76, 14.8], [-4.17, 4.15, 16.04], [-6.28, 1.39, 17.21], [-8.38, 11.0, 20.21], [-8.37, 2.4, 18.54], [-6.39, 4.11, 19.49], [-8.32, 6.9, 6.53], [-6.25, 5.53, 7.74], [-6.24, 8.27, 7.74], [-4.16, 9.66, 8.79], [-6.24, 6.9, 10.07], [-4.16, 5.52, 11.23], [-4.16, 8.28, 11.23], [-6.24, 9.66, 12.42], [-8.32, 6.9, 13.62], [-6.19, 5.53, 14.83], [-6.34, 8.3, 14.82], [-4.16, 9.63, 16.02], [-6.23, 6.99, 17.18], [-8.27, 5.67, 18.29], [-8.28, 8.58, 18.64], [-6.01, 9.7, 19.69], [-4.16, 1.38, 6.53], [-2.09, 0.01, 7.74], [-2.08, 2.75, 7.74], [-0.0, 4.14, 8.79], [-2.08, 1.38, 10.07], [-0.0, 11.04, 11.23], [0.0, 2.76, 11.23], [-2.08, 4.14, 12.42], [-4.16, 1.38, 13.62], [-2.09, 11.02, 14.75], [-2.1, 2.76, 14.82], [-12.49, 4.22, 16.02], [-2.06, 1.28, 17.14], [-4.15, 0.03, 18.39], [-4.25, 2.81, 18.32], [-2.04, 3.62, 19.53], [-4.16, 6.9, 6.53], [-2.09, 5.53, 7.74], [-2.08, 8.27, 7.74], [-0.0, 9.66, 8.79], [-2.08, 6.9, 10.07], [-0.0, 5.52, 11.23], [0.0, 8.28, 11.23], [-2.08, 9.66, 12.42], [-4.16, 6.9, 13.62], [-2.1, 5.51, 14.79], [-2.07, 8.26, 14.87], [0.0, 9.7, 15.94], [-2.25, 6.79, 17.21], [-4.87, 6.31, 20.57], [-4.19, 8.07, 18.46], [-2.12, 9.63, 19.45], [-12.48, 1.38, 6.53], [-10.41, 0.01, 7.74], [-10.4, 2.75, 7.74], [-8.32, 4.14, 8.79], [-10.4, 1.38, 10.07], [-8.32, 11.04, 11.23], [-8.32, 2.76, 11.23], [-10.4, 4.14, 12.42], [-12.48, 1.38, 13.62], [-10.38, 11.05, 14.78], [-10.43, 2.77, 14.87], [-8.3, 4.09, 16.04], [-10.32, 1.26, 17.21], [-12.42, 11.0, 18.49], [-12.34, 2.67, 18.26], [-10.31, 4.24, 19.2], [-12.48, 6.9, 6.53], [-10.41, 5.53, 7.74], [-10.4, 8.27, 7.74], [-8.32, 9.66, 8.79], [-10.4, 6.9, 10.07], [-8.32, 5.52, 11.23], [-8.32, 8.28, 11.23], [-10.4, 9.66, 12.42], [-12.48, 6.9, 13.62], [-10.42, 5.53, 14.87], [-10.31, 8.3, 14.8], [-8.33, 9.65, 16.14], [-10.36, 7.04, 17.21], [-0.38, 5.41, 18.53], [-0.12, 8.19, 18.21], [-10.66, 9.5, 19.75], [-11.43, 5.67, 31.92], [-12.11, 8.18, 31.85], [-1.21, 6.14, 31.65], [-11.1, 1.11, 31.41], [-9.84, 9.82, 31.26], [-0.05, 3.63, 31.35], [-8.6, 1.95, 30.94], [-9.89, 7.16, 30.98], [-9.53, 4.49, 30.95], [-7.95, 8.37, 30.65], [-7.22, 10.57, 30.52], [-0.28, 1.71, 29.84], [-11.69, 5.56, 29.62], [-10.66, 2.77, 29.22], [-12.33, 8.4, 29.16], [-8.01, 6.47, 28.98], [-11.14, 11.03, 28.92], [-9.01, 9.29, 28.67], [-7.56, 3.75, 28.77], [-8.45, 1.01, 28.38], [-9.71, 4.8, 28.33], [-10.4, 7.01, 27.79], [-11.12, 9.22, 27.32], [-12.36, 1.9, 27.31], [-0.79, 10.26, 26.97], [-11.71, 4.72, 26.97], [-9.69, 2.9, 26.7], [-0.33, 7.54, 26.62], [-8.57, 5.71, 26.35], [-10.18, 0.22, 26.3], [-9.2, 8.6, 25.99], [-8.02, 1.24, 25.95], [-7.29, 3.42, 25.46], [-0.31, 5.67, 25.03], [-11.55, 9.49, 24.85], [-10.62, 6.72, 24.68], [-12.16, 1.14, 24.51], [-8.04, 10.46, 24.32], [-11.1, 3.93, 24.37], [-9.1, 2.05, 23.93], [-7.49, 7.69, 24.04], [-8.55, 4.93, 23.7], [-9.64, 8.72, 23.55], [-10.22, 10.92, 22.45], [-11.11, 2.1, 22.58], [-12.39, 5.89, 22.61], [-0.7, 3.24, 22.33], [-11.61, 8.54, 22.23], [-9.53, 6.8, 22.05], [-12.01, 1.4, 20.52], [-8.07, 9.19, 21.84], [-10.47, 4.24, 21.85], [-9.08, 2.14, 21.07], [-8.22, 4.88, 21.24], [-7.36, 6.94, 20.29], [-5.19, 5.67, 31.92], [-5.87, 8.18, 31.85], [-7.45, 6.14, 31.65], [-4.86, 1.11, 31.41], [-3.6, 9.82, 31.26], [-6.29, 3.63, 31.35], [-2.36, 1.95, 30.94], [-3.65, 7.16, 30.98], [-3.29, 4.49, 30.95], [-1.71, 8.37, 30.65], [-0.98, 10.57, 30.52], [-6.52, 1.71, 29.84], [-5.45, 5.56, 29.62], [-4.42, 2.77, 29.22], [-6.09, 8.4, 29.16], [-1.77, 6.47, 28.98], [-4.9, 11.03, 28.92], [-2.77, 9.29, 28.67], [-1.32, 3.75, 28.77], [-2.21, 1.01, 28.38], [-3.47, 4.8, 28.33], [-4.16, 7.01, 27.79], [-4.88, 9.22, 27.32], [-6.12, 1.9, 27.31], [-7.03, 10.26, 26.97], [-5.47, 4.72, 26.97], [-3.45, 2.9, 26.7], [-6.57, 7.54, 26.62], [-2.33, 5.71, 26.35], [-3.93, 0.2, 26.31], [-2.99, 8.58, 26.01], [-1.78, 1.25, 25.95], [-1.05, 3.43, 25.43], [-6.54, 5.65, 24.99], [-5.35, 9.43, 24.88], [-4.39, 6.74, 24.62], [-5.91, 1.15, 24.63], [-1.82, 10.47, 24.44], [-4.86, 3.98, 24.28], [-2.89, 2.12, 23.96], [-1.28, 7.71, 24.11], [-2.27, 5.01, 23.65], [-3.41, 8.76, 23.54], [-4.14, 10.91, 22.88], [-4.89, 2.07, 22.62], [-6.29, 5.78, 22.52], [-6.96, 3.19, 22.44], [-5.35, 8.4, 22.1], [-3.0, 7.08, 21.93], [-6.8, 0.63, 22.01], [-1.63, 9.47, 22.05], [-3.99, 4.15, 21.65], [-4.42, 1.5, 20.45], [-1.81, 5.19, 21.31], [-0.68, 7.09, 20.38]], "largest_force_eV_per_A": 0.071}, "notes_on_the_results": {"warnings": ["The joined cell has rearranged, moving an atom of Pt in PtSb by 2.4 Å and an atom of Al in Co₂Al₉ by 1.9 Å, and another search could end elsewhere.", "The crystals have begun to react or mix, and the values include that. These atoms have lost at least half of their shortest bonds to their own crystal, and are bonded to the other: 1 Pt of PtSb (from Sb to Al)."]}, "run_times": ["structure search with the learned potential PET-MAD and D3 (206 atoms): 462 s on 16 vCPUs (Intel Xeon).", "r²SCAN+rVV10 relaxation of a slab in our DFT code, 7 runs (96 to 206 atoms): 134 to 1,021 s each on 16 vCPUs (AMD EPYC, Intel Xeon).", "r²SCAN+rVV10 single point of a slab in our DFT code, 3 runs (206 atoms): 377 to 444 s each on 60 vCPUs (Intel Xeon).", "r²SCAN+rVV10 single point of a slab in our DFT code, 4 runs (96 to 110 atoms): 84 to 237 s each on 16 vCPUs (AMD EPYC)."]}